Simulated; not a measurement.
{"formula": "CaNi3In2", "space_group": "P6/mmm", "property": "relaxed structure and formation energy", "method": {"name": "r²SCAN", "program": "dft", "known_error": "On alloys and other crystals with few anions or none in our tests, it missed measured formation enthalpies by 0.05 eV per atom and volumes by 1.5% on average. Its competing phases and elements may have used any of our builds. Put on one zero, their energies agreed within 0.13 meV per atom in nine of ten, but about one magnetic run in fifty ended in another state."}, "notes": ["A learned potential took the relaxation's first steps, and DFT finished it. No distortion of lower symmetry was looked for, except any that an order of spins or orbitals brings, so the crystal may be unstable against one.", "The hull is built from a list of measured and predicted phases of these elements, in the same method. Most of those were relaxed by a learned potential and then loosely by DFT, which in a few left the potential's cell as it was.", "In our tests the cohesive energies of 22 transition metals missed by 0.4 eV per atom on average, and a compound carries its elements' errors in proportion.", "The states at the Fermi level are averaged over about 0.1 eV.", "The formation energy is relative to fcc Ca, ferromagnetic fcc Ni and tetragonal In.", "Our list of phases has no other structure of this formula, so none was compared."], "values": {"formation_energy_eV_per_atom": -0.189, "energy_above_hull_meV_per_atom": 107, "cohesive_energy_eV_per_atom": 3.66, "band_gap_eV": 0.0, "states_at_fermi_level_per_eV_per_atom": 0.37, "unenhanced_sommerfeld_coefficient_mJ_per_K2_per_mol_of_atoms": 0.87, "density_g_per_cm3": 7.02, "volume_Å3_per_atom": 17.58, "magnetic_order": "none", "dimensions_of_bonding": 3, "is_polar": false, "nearest_neighbours_Å": {"Ni–In": 2.58, "Ca–In": 3.16}, "neighbours": {"Ca": "6 In at 3.16 Å, 12 Ni at 3.41 Å and 2 Ca at 4.07 Å", "Ni": "4 In at 2.58 Å, 4 Ni at 2.73 Å and 4 Ca at 3.41 Å [distorted icosahedron]", "In": "6 Ni at 2.58 Å, 3 Ca at 3.16 Å and 3 In at 3.16 Å"}, "lowest_mixture_of_other_formulas": [{"formula": "CaIn2", "space_group": "P6_3/mmc", "share_of_atoms": 0.5, "formation_energy_eV_per_atom": -0.594, "structure_is_from": "the Materials Project"}, {"formula": "Ni", "share_of_atoms": 0.5}], "energy_above_that_mixture_meV_per_atom": 107}, "structure": {"cell": {"a": 5.467, "c": 4.074}, "sites": [["Ca", "1a", 0, 0, 0], ["Ni", "3g", 0.5, 0, 0.5], ["In", "2c", "1/3", "2/3", 0]], "relaxed_in": "r²SCAN", "before_relaxation": {"source": "a calculated one from the Alexandria database", "space_group": "P6/mmm", "cell": {"a": 5.506, "c": 4.149}, "sites": [["Ca", "1a", 0, 0, 0], ["Ni", "3g", 0.5, 0, 0.5], ["In", "2c", "1/3", "2/3", 0]]}}, "notes_on_the_results": {"notes": ["No lower state came from starting with parallel spins."]}, "run_times": {"relaxation_and_ground_state": ["The learned potential PET-OMat, first guess at the structure, which DFT may not use (6 atoms): 9 s on 4 vCPUs (AMD EPYC).", "r²SCAN single point, 5 runs (6 atoms): from 9 s (150 k-points, spin-polarised) to 16 s (972 k-points) on 4 vCPUs (Intel Xeon), summing to 61 s.", "r²SCAN relaxation (6 atoms, 441 k-points, 4 steps): 17 s on 4 vCPUs (Intel Xeon).", "r²SCAN relaxation (6 atoms, 972 k-points, 4 steps): 5 s on 16 vCPUs (Intel Xeon).", "r²SCAN single point with band energies (6 atoms, 490 k-points, bands at 171 k-points): 18 s on 4 vCPUs (Intel Xeon).", "Together these used 8.3 vCPU-minutes."]}}